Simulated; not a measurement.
{"formula": "La2Co3Ni", "space_group": "R-3m", "property": "relaxed structure and formation energy", "method": {"name": "r²SCAN", "program": "dft", "known_error": "On magnetic metals in our tests, it missed measured formation enthalpies by 0.08 eV per atom and volumes by 2% on average. Its competing phases and elements may have used any of our builds. Put on one zero, their energies agreed within 0.13 meV per atom in nine of ten, but about one magnetic run in fifty ended in another state."}, "notes": ["The hull is built from a list of measured and predicted phases of these elements, in the same method. Most of those were relaxed by a learned potential and then loosely by DFT, which in a few left the potential's cell as it was.", "In our tests the cohesive energies of 22 transition metals missed by 0.4 eV per atom on average, and a compound carries its elements' errors in proportion.", "The states at the Fermi level are averaged over about 0.1 eV.", "The formation energy is relative to double hcp La, ferromagnetic fcc Co (lower in r²SCAN than its usual form) and ferromagnetic fcc Ni.", "Our list of phases has no other structure of this formula, so none was compared.", "r²SCAN puts the magnetic metals Cr, Fe and Co too low in energy beside many of their compounds, so one that has been made can seem unstable, most of all where that element is among its competing phases. In our tests, the formation energies of CoSb, Co₂P, Zr₂Co, HfCo₂, FeGe, FeSi and Cr₃Si lay about 0.1 to 0.2 eV per atom above measured ones, but those of Pt's alloys with Cr or Fe (CrPt₃, FePt, FePt₃ and Fe₃Pt) lay about as far below.", "r²SCAN can give a metal moments that are too large, or that the real one lacks, and can choose the wrong order."], "values": {"formation_energy_eV_per_atom": -0.05, "energy_above_hull_meV_per_atom": 63, "cohesive_energy_eV_per_atom": 4.5, "band_gap_eV": 0.0, "states_at_fermi_level_per_eV_per_atom": 0.57, "unenhanced_sommerfeld_coefficient_mJ_per_K2_per_mol_of_atoms": 1.35, "density_g_per_cm3": 8.45, "volume_Å3_per_atom": 16.8, "magnetic_order": "antiferromagnetic", "kind_of_order_is_decided_in_this_method": true, "net_moment_μB_per_formula_unit": 0.0, "dimensions_of_bonding": 3, "is_polar": false, "nearest_neighbours_Å": {"Co–Co": 2.5, "Co–Ni": 2.74, "La–Ni": 2.97}, "neighbours": {"La": "3 Ni at 2.97 Å, 9 Co (6 at 2.99 and 3 at 3.34 Å) and 4 La (3 at 3.19 and 1 at 3.29 Å)", "Co": "4 Co at 2.50 Å, 2 Ni at 2.74 Å and 6 La (4 at 2.99 and 2 at 3.34 Å) [icosahedron]", "Ni": "6 Co at 2.74 Å and 6 La at 2.97 Å [icosahedron]"}, "lowest_mixture_of_other_formulas": [{"formula": "LaCo3", "space_group": "R-3m", "share_of_atoms": 0.667, "formation_energy_eV_per_atom": -0.036, "structure_is_from": "Alexandria"}, {"formula": "LaNi", "space_group": "Cmcm", "share_of_atoms": 0.333, "formation_energy_eV_per_atom": -0.264, "structure_is_from": "the Materials Project"}], "energy_above_that_mixture_meV_per_atom": 63}, "structure": {"cell": {"a": 5.001, "c": 13.966}, "sites": [["La", "6c", 0, 0, 0.382], ["Co", "9d", 0.5, 0, 0.5], ["Ni", "3a", 0, 0, 0]], "relaxed_in": "r²SCAN", "before_relaxation": {"source": "a guess, made by putting other elements into another crystal's structure, and relaxing or resizing it with learned potentials", "space_group": "R-3m", "cell": {"a": 4.978, "c": 13.972}, "sites": [["La", "6c", 0, 0, 0.3817], ["Co", "9d", 0.5, 0, 0.5], ["Ni", "3a", 0, 0, 0]]}}, "notes_on_the_results": {"notes": ["DFT reaches this structure both by itself and after a learned potential has taken the relaxation's first steps. No distortion of lower symmetry was looked for, except any that an order of spins or orbitals brings, so the crystal may be unstable against one.", "The relaxed crystal is itself among the listed phases, one built by analogy with a form of Tb₂Co₃Ni."]}, "run_times": {"relaxation_and_ground_state": ["The learned potential PET-OMat, first guess at the structure, which DFT may not use (6 atoms): 10 s on 4 vCPUs (AMD EPYC).", "r²SCAN single point, 8 runs: from 8 s (6 atoms, 98 k-points, spin-polarised) to 30 s (6 atoms, 1,024 k-points, spin-polarised) on 4 vCPUs (AMD EPYC), summing to 2.3 min.", "r²SCAN single point, 6 runs (12 atoms, spin-polarised): from 15 s (224 k-points, light settings) to 47 s (256 k-points, light settings) on 16 vCPUs (AMD EPYC), summing to 2.6 min.", "r²SCAN relaxation, 4 runs (spin-polarised): from 10 s (6 atoms, 432 k-points, 2 steps) to 80 s (12 atoms, 200 k-points, 8 steps) on 16 vCPUs (AMD EPYC), summing to 2.1 min.", "r²SCAN relaxation (6 atoms, 196 k-points, spin-polarised, 5 steps): 20 s on 4 vCPUs (AMD EPYC).", "r²SCAN single point with band energies (12 atoms, 500 k-points, bands at 150 k-points, spin-polarised): 31 s on 16 vCPUs (AMD EPYC).", "Together these used 96 vCPU-minutes."]}}